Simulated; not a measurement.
{"formula": "Ba3Ca2Si2N6", "space_group": "C2/c", "property": "lattice thermal conductivity", "of": {"temperature_K": 600}, "method": {"name": "the phonons' Boltzmann equation with three-phonon, four-phonon and isotope scattering, and wave-like tunnelling between branches, on forces from r²SCAN", "program": "The DFT code, phono3py 4.13 and FourPhonon 1.3, with our own scripts for the force constants", "known_error": "In our test of r²SCAN near 300 K on 44 crystals that are bonded in three dimensions, it lay typically 13% above single crystals' measured values and 50% above polycrystals', and one in ten was off by a factor of 2."}, "notes": ["The crystal is taken as perfectly ordered, and any mixing of its elements on one kind of site, as in a solid solution, would usually lower the conductivity, and greatly if their masses differ widely.", "The conductivity is a mean over directions, for the perfect lattice as it is at 0 K, whether or not that survives to this temperature.", "The force constants were fitted to the forces in 70 randomly displaced supercells, with Born charges found by perturbation theory with r²SCAN.", "The strongest bonds set the cubic forces' share, which says little of a loosely held atom.", "The carriers' medians are weighted by the heat that each mode carries, and that of the free path needn't be the product of the other two. These medians follow whichever modes still carry the heat, so more scattering can raise them.", "Branches are counted from the lowest at each wavevector.", "The phonons' mesh has 210 wavevectors, and a listed mode's share of the heat is that of all its equivalent wavevectors together. The modes nearest Γ also stand for the longer waves that the mesh misses, so their shares, and those of the lowest frequencies, depend on the mesh.", "Tunnelling between branches is in the conductivity, and is left out of the shares of the heat and of the medians.", "The grains' walls are taken to scatter every phonon. The values by axis within one grain have the bulk crystal's tunnelling.", "An element's sites are numbered in the order in which the structure lists them.", "Wavevectors q are in the reciprocal axes of the conventional cell.", "The remaining notes are on the crystal's structure and ground state.", "The gap in r²SCAN is typically 20 to 30% too narrow, by our tests."], "structure": {"cell": {"a": 10.06, "b": 6.833, "c": 13.288, "beta": 101.51}, "sites": [["Ba", "4e", 0, 0.0964, 0.25], ["Ba", "8f", 0.0599, 0.2373, 0.9923], ["Ca", "8f", 0.152, 0.4406, 0.7174], ["Si", "8f", 0.221, 0.3511, 0.4205], ["N", "8f", 0.0637, 0.4535, 0.3707], ["N", "8f", 0.1671, 0.1036, 0.6613], ["N", "8f", 0.2126, 0.0908, 0.4461]], "relaxed_in": "r²SCAN", "starting_structure": "a calculated one from the Materials Project"}, "values": {"conductivity_W_per_m_K": 1.5, "conductivity_by_axis_W_per_m_K": {"a": 1.6, "b": 1.4, "c": 1.5}, "isotopically_pure_conductivity_W_per_m_K": 1.5, "conductivity_in_100_nm_grains_W_per_m_K": 1.3, "conductivity_by_axis_within_one_100_nm_grain_W_per_m_K": {"a": 1.4, "b": 1.2, "c": 1.4}, "frequency_below_which_heat_is_carried_in_100_nm_grains_cm-1": {"50%": 53, "90%": 308}, "percent_of_heat_by_the_lowest_three_branches_in_100_nm_grains": 53, "lattice_thermal_diffusivity_mm2_per_s": 0.69, "isochoric_heat_capacity_MJ_per_m3_K": 2.22, "heat_carriers": {"median_free_path_nm": 12, "median_speed_km_per_s": 2.4, "median_lifetime_ps": 5.0, "percent_of_heat_capacity_that_carries_half_the_heat": 0.62}, "frequency_below_which_heat_is_carried_cm-1": {"50%": 48, "90%": 256}, "percent_of_heat_by_frequency_cm-1": {"0 to 50": 56, "50 to 100": 22, "100 to 150": 5, "150 to 200": 4, "200 to 250": 2, "250 to 300": 2, "300 to 350": 1, "350 to 400": 1, "400 to 450": 1, "over 450": 5}, "percent_of_heat_by_branch": {"1": 23, "2": 22, "3": 15, "4": 4, "5": 6, "6": 2, "7 to 78": 27}, "modes_that_carry_the_most_heat": [{"branch": 3, "at": "q = (1/5, 0, 0)", "equivalent_wavevectors": 2, "frequency_cm-1": 39, "speed_km_per_s": 5.6, "lifetime_ps": 10, "percent_of_heat": 4.2}, {"branch": 3, "at": "q = (0, 1/7, 0)", "equivalent_wavevectors": 2, "frequency_cm-1": 32, "speed_km_per_s": 4.5, "lifetime_ps": 13, "percent_of_heat": 3.6}, {"branch": 2, "at": "q = (1/5, 0, 0)", "equivalent_wavevectors": 2, "frequency_cm-1": 19, "speed_km_per_s": 2.8, "lifetime_ps": 33, "percent_of_heat": 3.3}, {"branch": 1, "at": "q = (0, 1/7, 0)", "equivalent_wavevectors": 2, "frequency_cm-1": 19, "speed_km_per_s": 2.5, "lifetime_ps": 37, "percent_of_heat": 3.3}, {"branch": 2, "at": "q = (0, 1/7, 0)", "equivalent_wavevectors": 2, "frequency_cm-1": 21, "speed_km_per_s": 2.9, "lifetime_ps": 26, "percent_of_heat": 3.0}, {"branch": 3, "at": "q = (1/5, 1/7, 0)", "equivalent_wavevectors": 4, "frequency_cm-1": 50, "speed_km_per_s": 4.1, "lifetime_ps": 6.5, "percent_of_heat": 2.5}, {"branch": 1, "at": "q = (0, 1/7, 1/3)", "equivalent_wavevectors": 4, "frequency_cm-1": 26, "speed_km_per_s": 2.5, "lifetime_ps": 14, "percent_of_heat": 2.5}, {"branch": 2, "at": "q = (0, 0, 1/3)", "equivalent_wavevectors": 2, "frequency_cm-1": 24, "speed_km_per_s": 2.7, "lifetime_ps": 16, "percent_of_heat": 2.2}], "heat_capacity_weighted_anharmonic_linewidth_percent_of_frequency": 3.7, "cubic_forces_at_classical_thermal_displacements_percent_of_harmonic": 21, "four_phonon_percent_of_heat_carrying_phonons_scattering": 12, "tunnelling_percent_of_conductivity": 28}, "ground_state": {"method": "r²SCAN", "program": "dft", "energy_above_hull_meV_per_atom": 0, "magnetic_order": "none"}, "notes_on_the_results": {"notes": ["The conductivity would be 11% higher without four-phonon scattering, and unchanged in the relaxation-time approximation.", "Our own correction for the longest sound waves, which phono3py's mesh samples poorly, gives 12% of the conductivity.", "Tunnelling isn't calculated again for the mean values without four-phonon scattering, with one isotope of each element and in grains, but is held at 0.42 W/(m K).", "By the fitted force constants, the lowest optical mode at Γ is 53 cm⁻¹, moving the atoms mostly along a, with 93% of its kinetic energy on Ba (91% on Ba2); and the lowest mode of the waves that double the cell, at q = (0, 0, 1/2), is 32 cm⁻¹, moving the atoms mostly along a, with 73% of its kinetic energy on Ba (55% on Ba2 and 18% on Ba1) and 11% on Ca. Under 40 cm⁻¹ the fit can be off by tens of cm⁻¹, and can hide a weak instability.", "A separate calculation of its harmonic spectrum, by frozen waves, found no imaginary mode at its own wavevectors."]}, "run_times": {"this_property": ["Drawing of randomly displaced supercells: 3 s on 4 vCPUs (Intel Xeon).", "r²SCAN single point, 51 runs: from 29 s (78 atoms, 6 k-points) to 6.5 min (130 atoms, 4 k-points) on 4 vCPUs, summing to 84 min.", "r²SCAN single point, 22 runs: from 15 s (78 atoms, 6 k-points) to 52 s (130 atoms, 2×2×2 k-mesh) on 16 vCPUs, summing to 10 min.", "r²SCAN single point (130 atoms, 6 k-points): 3 s on one H100 GPU.", "r²SCAN DFPT permittivity and Born charges with their ground state (26 atoms, 36 k-points, further k-points of its own for the field's response): 27 s on 16 vCPUs (AMD EPYC).", "phono3py and FourPhonon, phonon Boltzmann transport with three-phonon scattering and randomly sampled four-phonon processes, after a fit of force constants to given forces (26 atoms, 210 three-phonon q-points): 8.8 min on 16 vCPUs (AMD EPYC).", "Together these used 11 vCPU-hours and 3 s of an H100."]}}